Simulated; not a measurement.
{"material": "amorphous Ta₈₈Si₁₂ oxide", "nominal_atomic_percent": {"O": 70.93, "Si": 3.49, "Ta": 25.58}, "how_its_cells_were_made": "The learned potential PET-MAD-S 1.6 cooled 6 melts of about 102 atoms (starting temperature 4200 to 4500 K) at 92 to 99 K/ps, with its pressure corrected to DFT's, to 45% of their starting temperature, and then to 300 K in a few ps. VASP, in r²SCAN+rVV10 without spin, then relaxed each glass's atoms and volume at 0 K. Springs kept the hot anions from pairing. So fast a quench leaves more disorder than a real glass has, and the composition may really crystallise or unmix.", "cell": "Number 2 of 6. One cell's values scatter about the glass's.", "atoms_in_the_cell": {"O": 73, "Si": 4, "Ta": 26}, "structure": {"method": "A learned potential's quench, last relaxed in r²SCAN+rVV10 by our DFT code.", "cubic_cell_side_angstrom": 11.363, "positions_angstrom": {"O": [[7.02, 0.01, 6.1], [10.58, 10.48, 3.29], [3.96, 6.11, 7.54], [5.71, 6.34, 2.88], [3.09, 7.95, 10.95], [0.37, 10.87, 6.37], [6.55, 2.69, 4.01], [2.83, 10.23, 9.22], [1.49, 5.66, 6.69], [7.31, 0.56, 2.24], [6.27, 2.54, 10.85], [5.54, 8.79, 1.54], [11.07, 8.72, 1.66], [9.29, 10.82, 9.31], [1.79, 10.19, 2.97], [0.32, 7.57, 10.22], [10.75, 1.46, 9.68], [3.13, 7.7, 2.69], [9.48, 8.64, 10.95], [0.76, 5.95, 0.65], [7.29, 5.18, 9.54], [8.94, 3.51, 10.18], [9.76, 5.5, 8.59], [2.51, 2.03, 3.37], [8.45, 9.02, 2.3], [5.63, 3.59, 8.13], [8.26, 6.6, 6.8], [5.66, 5.16, 5.57], [2.95, 3.58, 7.87], [0.43, 8.2, 4.19], [1.11, 3.35, 1.32], [2.3, 7.69, 8.42], [3.43, 3.03, 10.98], [3.72, 9.78, 4.66], [1.78, 1.04, 10.87], [1.25, 4.03, 4.56], [8.21, 4.69, 4.99], [7.72, 10.42, 0.11], [4.6, 10.77, 7.19], [4.86, 8.59, 9.07], [1.4, 1.24, 8.15], [5.09, 0.72, 4.56], [7.82, 4.9, 2.56], [8.9, 1.05, 4.57], [10.11, 6.69, 2.36], [4.7, 1.66, 1.85], [8.48, 9.27, 7.4], [9.39, 9.49, 5.07], [6.58, 10.24, 3.84], [9.35, 5.93, 11.22], [4.11, 1.28, 9.27], [8.14, 3.59, 7.46], [10.61, 5.68, 5.17], [1.07, 3.43, 10.18], [5.27, 6.58, 11.15], [10.34, 11.05, 0.34], [6.18, 8.61, 5.87], [0.27, 1.18, 1.81], [6.58, 10.44, 8.92], [10.41, 3.79, 3.07], [4.71, 4.05, 3.17], [1.45, 9.88, 0.22], [4.08, 3.02, 5.55], [2.67, 7.69, 5.7], [8.73, 7.27, 4.29], [10.91, 3.83, 6.7], [7.57, 1.45, 8.63], [2.89, 5.46, 10.0], [0.28, 9.94, 8.96], [0.08, 1.43, 4.42], [4.92, 11.13, 11.04], [9.64, 0.5, 6.98], [3.43, 5.47, 1.33]], "Si": [[9.21, 10.23, 10.84], [2.53, 6.85, 7.06], [0.49, 4.77, 5.77], [8.87, 5.14, 9.91]], "Ta": [[10.44, 11.32, 5.12], [11.14, 0.19, 8.24], [4.29, 2.3, 3.73], [7.0, 10.0, 1.83], [9.39, 5.29, 3.52], [2.31, 8.65, 4.03], [6.37, 4.7, 3.86], [4.11, 6.96, 9.71], [8.03, 8.21, 5.97], [4.51, 4.27, 6.89], [1.63, 8.94, 9.94], [7.15, 0.85, 4.09], [4.73, 1.66, 11.35], [2.51, 2.36, 9.17], [0.3, 1.94, 11.25], [10.6, 7.25, 0.34], [4.63, 7.05, 1.58], [10.05, 8.49, 3.42], [5.27, 10.29, 5.53], [7.24, 3.17, 9.27], [7.91, 11.11, 7.85], [2.11, 4.76, 0.23], [0.44, 10.57, 1.67], [9.24, 4.86, 6.84], [0.7, 2.72, 3.21], [4.67, 10.53, 9.16]]}}, "density": {"method": "The volume that VASP's r²SCAN+rVV10 gave after the learned potential's quench.", "known_error": "It was 4% from the measured density (root mean square) in 45 oxide glasses and dense films.", "g_per_cm3": 6.77}, "thermal_conductivity": {"method": "Calculated by the harmonic theory of Allen and Feldman, in r²SCAN+rVV10 without spin, by our plane-wave PAW DFT code. That relaxed the cell's atoms again at its volume, to 0.003 eV/Å, and found its force constants by perturbation theory, at 500 eV and Γ. They were interpolated to 4×4×4 wavevectors, with the long-ranged forces of the Born charges. A mode's diffusivity sums its couplings to the others by the heat flux, and we gave that sum's delta function a Gaussian's standard deviation of 1.1 meV, which is four spacings of the lower half of the modes. The modes have Bose–Einstein statistics, and the structure is frozen at every temperature. Anharmonicity, the long free paths of sound waves, any electrons' heat and a film's interfaces are left out.", "known_error": "It usually reads low, and it failed its check on films. For about 55 bulk oxide glasses at room temperature, it gave a median 0.8 of the measured value, and 0.65 to 1.1 for eight in ten. About a quarter of those were measured as diffusivities, which we multiplied by our own heat capacities. For 19 oxide and nitride films the median was 0.8 too, but that range was 0.5 to 1.6, and it predicted the changes between one laboratory's films no better than assuming none. In–Zn and In–Ga–Zn oxides read 0.45 to 0.75, and no oxide of Hf or Zr could be checked. Other temperatures are nearly unchecked, and the cold values can be much lower still, as Si₃N₄'s was at 100 K.", "cautions": ["Some of these results are doubtful; see the notes after them."], "at_300_k_w_per_m_k": 0.647, "along_x_y_and_z_at_300_k_w_per_m_k": [0.637, 0.676, 0.627], "by_temperature_w_per_m_k": {"100 K": 0.342, "150 K": 0.453, "200 K": 0.535, "250 K": 0.598, "300 K": 0.647, "400 K": 0.713, "500 K": 0.754, "600 K": 0.78}, "notes_on_the_results": {"cautions": ["In this cell, some interpolated modes away from Γ are imaginary, and are left out."]}}, "dielectric_response": {"method": "Perturbation theory in r²SCAN+rVV10 by our DFT code, on a shifted 2×2×2 mesh, with the ions' part from the harmonic modes at Γ. One soft mode can dominate that part in a cell.", "known_error": "These weren't themselves checked against measurements. In 356 oxide cells both constants were a median 2% above those of a method in VASP, whose static constant erred by about 25% against measured oxides. That one was 1.6 to 1.8 times too high for five of nine films with much La or Zr, and only 0.4 to 0.6 of the four highest measured constants, those of Nb₂O₅, SrTa₂O₆, LaLuO₃ and a bismuth borate.", "electronic_dielectric_constant": 3.98, "static_dielectric_constant": 16.2, "mean_born_charges_e": {"O": -2.42, "Si": 3.73, "Ta": 6.23}}, "run_times": ["r²SCAN+rVV10 relaxation, perturbation theory with a field and Allen–Feldman sums in our DFT code (103 atoms): 584 s on 16 vCPUs (AMD EPYC)."]}